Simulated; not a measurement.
{"material": "amorphous B₆₉Si₂₃Ca₈ oxide", "nominal_atomic_percent": {"B": 26.8, "Ca": 3.11, "O": 61.17, "Si": 8.93}, "how_its_cells_were_made": "The learned potential PET-MAD-S 1.6 cooled 6 melts of about 100 atoms (starting temperature 3800 to 4200 K) at 100 to 110 K/ps, with its pressure corrected to DFT's, to 45% of their starting temperature, and then to 300 K in a few ps. VASP, in r²SCAN+rVV10 without spin, then relaxed each glass's atoms and volume at 0 K. Springs kept the hot anions from pairing. So fast a quench leaves more disorder than a real glass has, and the composition may really crystallise or unmix.", "caution": "Some of these results are doubtful; see the notes after them.", "cell": "Number 5 of 6. One cell's values scatter about the glass's.", "atoms_in_the_cell": {"B": 28, "Ca": 3, "O": 63, "Si": 9}, "structure": {"method": "A learned potential's quench, last relaxed in r²SCAN+rVV10 by our DFT code.", "cubic_cell_side_angstrom": 10.971, "positions_angstrom": {"B": [[8.81, 6.84, 9.24], [5.13, 6.69, 9.39], [5.21, 8.75, 5.68], [9.31, 7.76, 5.76], [1.04, 9.9, 10.71], [2.68, 7.82, 2.5], [5.34, 8.77, 8.07], [9.2, 9.35, 3.02], [5.65, 1.6, 1.8], [4.45, 10.91, 8.7], [4.91, 2.19, 9.43], [3.22, 3.35, 10.6], [1.54, 5.94, 8.62], [0.28, 10.36, 4.12], [2.85, 1.0, 7.23], [7.48, 1.82, 5.82], [1.51, 10.07, 2.19], [1.61, 3.39, 1.5], [5.41, 4.44, 10.46], [10.29, 4.9, 9.4], [1.56, 8.42, 8.79], [9.89, 6.06, 4.14], [9.68, 1.83, 7.03], [5.87, 5.4, 1.77], [4.2, 7.08, 0.64], [8.59, 8.69, 0.92], [7.3, 8.64, 4.45], [0.98, 2.58, 6.45]], "Ca": [[0.63, 1.72, 9.55], [9.09, 10.35, 9.09], [8.02, 3.42, 10.38]], "O": [[4.13, 2.84, 4.28], [10.05, 8.62, 6.51], [5.81, 3.13, 9.77], [6.17, 2.17, 5.89], [7.85, 9.65, 0.25], [0.85, 10.32, 5.38], [10.46, 4.85, 3.83], [5.72, 9.28, 6.84], [8.36, 7.35, 0.74], [4.87, 9.66, 9.0], [0.04, 10.62, 10.21], [8.97, 5.56, 9.42], [10.03, 9.75, 4.01], [5.31, 0.99, 8.89], [5.94, 8.75, 4.54], [8.27, 1.15, 10.49], [5.53, 7.45, 8.3], [3.92, 8.31, 5.69], [7.87, 9.11, 3.3], [1.52, 8.75, 10.1], [2.48, 3.7, 2.47], [4.2, 7.21, 10.24], [10.61, 2.52, 6.26], [6.31, 4.54, 0.61], [6.07, 0.61, 0.95], [9.62, 9.11, 1.74], [1.95, 3.16, 0.18], [8.42, 0.5, 2.13], [1.71, 10.34, 0.88], [7.06, 5.76, 2.54], [7.97, 1.13, 4.71], [10.03, 1.02, 8.01], [8.32, 2.13, 6.82], [6.51, 2.12, 2.75], [0.87, 10.95, 3.03], [2.21, 4.83, 8.16], [10.26, 3.6, 9.55], [1.89, 8.91, 2.82], [3.13, 5.81, 5.83], [2.01, 7.18, 8.4], [1.64, 1.66, 7.31], [3.16, 0.15, 8.25], [0.32, 5.82, 9.25], [5.66, 5.46, 9.46], [3.56, 2.36, 9.7], [9.35, 6.82, 3.14], [3.08, 7.61, 1.24], [5.26, 6.63, 1.32], [3.74, 1.15, 6.21], [9.86, 6.53, 5.42], [4.98, 4.67, 2.65], [9.29, 4.89, 1.39], [1.68, 3.62, 5.93], [1.18, 9.3, 7.8], [2.98, 6.99, 3.54], [8.74, 8.04, 8.97], [8.02, 8.06, 5.45], [4.0, 4.38, 10.88], [1.4, 7.77, 5.57], [0.28, 3.24, 1.77], [4.18, 3.63, 6.82], [4.41, 2.14, 1.75], [9.01, 2.86, 3.05]], "Si": [[10.04, 3.96, 2.53], [0.66, 8.99, 6.31], [2.86, 7.23, 5.13], [2.83, 4.5, 6.68], [4.6, 2.46, 5.75], [8.44, 6.21, 1.93], [7.65, 0.27, 0.69], [4.06, 3.41, 2.77], [7.99, 1.64, 3.19]]}}, "density": {"method": "The volume that VASP's r²SCAN+rVV10 gave after the learned potential's quench.", "known_error": "It was 4% from the measured density (root mean square) in 45 oxide glasses and dense films.", "g_per_cm3": 2.12}, "thermal_conductivity": {"method": "Calculated by the harmonic theory of Allen and Feldman, in r²SCAN+rVV10 without spin, by our plane-wave PAW DFT code. That relaxed the cell's atoms again at its volume, to 0.003 eV/Å, and found its force constants by perturbation theory, at 500 eV and Γ. They were interpolated to 4×4×4 wavevectors, with the long-ranged forces of the Born charges. A mode's diffusivity sums its couplings to the others by the heat flux, and we gave that sum's delta function a Gaussian's standard deviation of 1.9 meV, which is four spacings of the lower half of the modes. The modes have Bose–Einstein statistics, and the structure is frozen at every temperature. Anharmonicity, the long free paths of sound waves, any electrons' heat and a film's interfaces are left out.", "known_error": "It usually reads low, and it failed its check on films. For about 55 bulk oxide glasses at room temperature, it gave a median 0.8 of the measured value, and 0.65 to 1.1 for eight in ten. About a quarter of those were measured as diffusivities, which we multiplied by our own heat capacities. For 19 oxide and nitride films the median was 0.8 too, but that range was 0.5 to 1.6, and it predicted the changes between one laboratory's films no better than assuming none. In–Zn and In–Ga–Zn oxides read 0.45 to 0.75, and no oxide of Hf or Zr could be checked. Other temperatures are nearly unchecked, and the cold values can be much lower still, as Si₃N₄'s was at 100 K.", "cautions": ["Some of these results are doubtful; see the notes after them."], "at_300_k_w_per_m_k": 0.674, "along_x_y_and_z_at_300_k_w_per_m_k": [0.765, 0.654, 0.604], "by_temperature_w_per_m_k": {"100 K": 0.345, "150 K": 0.459, "200 K": 0.547, "250 K": 0.617, "300 K": 0.674, "400 K": 0.764, "500 K": 0.83, "600 K": 0.878}, "notes_on_the_results": {"cautions": ["In this cell, some interpolated modes away from Γ are imaginary, and are left out."]}}, "dielectric_response": {"method": "Perturbation theory in r²SCAN+rVV10 by our DFT code, on a shifted 2×2×2 mesh, with the ions' part from the harmonic modes at Γ. One soft mode can dominate that part in a cell.", "known_error": "These weren't themselves checked against measurements. In 356 oxide cells both constants were a median 2% above those of a method in VASP, whose static constant erred by about 25% against measured oxides. That one was 1.6 to 1.8 times too high for five of nine films with much La or Zr, and only 0.4 to 0.6 of the four highest measured constants, those of Nb₂O₅, SrTa₂O₆, LaLuO₃ and a bismuth borate.", "electronic_dielectric_constant": 2.26, "static_dielectric_constant": 4.6, "mean_born_charges_e": {"B": 2.22, "Ca": 2.4, "O": -1.56, "Si": 3.22}}, "notes_on_the_results": {"caution": ["In this cell, as last relaxed in r²SCAN+rVV10 by our DFT code, boron has only two neighbours within 2 Å at 1 of 28 sites. The learned potential's fast quench often leaves such atoms, which a real glass needn't have. In r²SCAN+rVV10, cells with them typically have a harmonic mode at 1,800 to 2,100 cm⁻¹, which cells without them lack."]}, "run_times": ["r²SCAN+rVV10 relaxation, perturbation theory with a field and Allen–Feldman sums in our DFT code (103 atoms): 379 s on 16 vCPUs (AMD EPYC)."]}